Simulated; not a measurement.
{"formula": "Y3RuAg2", "space_group": "P4/mmm", "property": "Mössbauer parameters", "of": {"nucleus": "99Ru"}, "method": {"name": "r²SCAN", "program": "dft", "known_error": "In our tests its isomer shifts missed 11 measured ones by 0.06 mm/s on average, of a range of 1.9."}, "notes": ["The parameters are for atoms at rest. Velocities are for the γ ray of 89.4 keV. The coupling is eQVzz, for the excited level's tabulated quadrupole moment Q of +231 mb (Stone, IAEA, INDC(NDS)-0833, 2021).", "The isomer shift is against Ru metal, from the density at the nucleus by a straight line that is fitted to the measured shifts of 11 sites. Four of those are complex ions, which we calculated in salts of our own choice. We haven't compared this nucleus's calculated couplings with measured ones."], "values": {"sites": {"Ru": {"isomer_shift_mm_per_s": -0.12, "quadrupole_coupling_mm_per_s": 0.19, "Vzz_1e21_V_per_m2": 2.48, "asymmetry": 0, "Vzz_axis": "along c"}}}, "structure": {"cell": {"a": 3.495, "c": 10.963}, "sites": [["Y", "1a", 0, 0, 0], ["Y", "2g", 0, 0, 0.3506], ["Ru", "1d", 0.5, 0.5, 0.5], ["Ag", "2h", 0.5, 0.5, 0.1728]], "relaxed_in": "r²SCAN", "starting_structure": "a calculated one from the Alexandria database"}, "ground_state": {"method": "r²SCAN", "program": "dft", "energy_above_hull_meV_per_atom": 10, "magnetic_order": "none"}, "notes_on_the_results": {"notes": ["By Löwdin's projections, Ru's d orbitals hold 7.54 electrons, and dxy + dx²−y² − (dxz + dyz)/2 − dz² is −0.11, with z along the axis of Vzz. These counts move charge from anions to cations, so they compare only between sites with like neighbours, and to about 0.03 electron. A positive imbalance makes Vzz more positive, but uneven p orbitals, which aren't counted, often outweigh it."]}, "run_times": {"this_property": ["r²SCAN single point with electric field gradients (6 atoms, 2,890 k-points): 10 s on 16 vCPUs (AMD EPYC).", "r²SCAN single point with electric field gradients (6 atoms, 1,296 k-points): 18 s on 4 vCPUs (AMD EPYC).", "r²SCAN single point (6 atoms, 726 k-points): 17 s on 4 vCPUs (AMD EPYC).", "Together these used 5.0 vCPU-minutes."]}}